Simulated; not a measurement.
{"formula": "C8H13CdCl2N5O4", "space_group": "P-1", "property": "band gap under pressure", "method": {"name": "r²SCAN+rVV10, from cells of slightly less and more volume with the shape and atoms relaxed, at 0 K", "program": "dft", "known_error": "In our tests of r²SCAN on nine mostly stiff crystals without moments, the gap's dE/d ln V was on average 1.0 eV from the measured one and its dE/dP 7 meV per GPa, though a soft crystal's error per GPa can be many times that."}, "notes": ["Its molecules, chains or layers are only weakly bound to one another, so the modulus, and any slope per GPa, is rough.", "The remaining notes are on the crystal's structure and ground state.", "The gap in r²SCAN+rVV10 is typically 20 to 30% too narrow, by our tests."], "structure": {"cell": {"a": 7.259, "b": 7.752, "c": 12.328, "alpha": 85.18, "beta": 75.62, "gamma": 79.28}, "sites": [["Cd", "2i", 0.2238, 0.4909, 0.0576], ["C", "2i", 0.0335, 0.2093, 0.7803], ["C", "2i", 0.0781, 0.6003, 0.6139], ["C", "2i", 0.0795, 0.4342, 0.6707], ["C", "2i", 0.2013, 0.2907, 0.6156], ["C", "2i", 0.2748, 0.9697, 0.6735], ["C", "2i", 0.3164, 0.4438, 0.4617], ["C", "2i", 0.3818, 0.0933, 0.1494], ["C", "2i", 0.4223, 0.9597, 0.8266], ["O", "2i", 0.0215, 0.2554, 0.3536], ["O", "2i", 0.2163, 0.9242, 0.4087], ["O", "2i", 0.3087, 0.2703, 0.1816], ["O", "2i", 0.4489, 0.95, 0.7072], ["N", "2i", 0.024, 0.6204, 0.226], ["N", "2i", 0.1689, 0.1478, 0.687], ["N", "2i", 0.2031, 0.5934, 0.5087], ["N", "2i", 0.3218, 0.2873, 0.5143], ["N", "2i", 0.4287, 0.4596, 0.3578], ["H", "2i", 0.0154, 0.877, 0.1491], ["H", "2i", 0.1214, 0.0306, 0.4074], ["H", "2i", 0.1812, 0.8823, 0.7234], ["H", "2i", 0.2077, 0.7138, 0.4654], ["H", "2i", 0.1946, 0.2693, 0.2458], ["H", "2i", 0.2836, 0.0068, 0.1957], ["H", "2i", 0.3109, 0.9409, 0.585], ["H", "2i", 0.3397, 0.9633, 0.3774], ["H", "2i", 0.3271, 0.8681, 0.8693], ["H", "2i", 0.3589, 0.0932, 0.8532], ["H", "2i", 0.3927, 0.0845, 0.0601], ["H", "2i", 0.4029, 0.5684, 0.3087], ["H", "2i", 0.4716, 0.3467, 0.3156], ["Cl", "2i", 0.0318, 0.7177, 0.9451], ["Cl", "2i", 0.4901, 0.6517, 0.0994]], "relaxed_in": "r²SCAN+rVV10", "starting_structure": "a measured one from the Crystallography Open Database"}, "values": {"gap_slope_with_pressure_meV_per_GPa": -56.3, "gap_slope_with_log_volume_eV": 1.17, "least_direct_gap_slope_with_log_volume_eV": 1.17, "hydrostatic_bulk_modulus_GPa": 20.8}, "ground_state": {"method": "r²SCAN+rVV10", "program": "dft", "energy_above_hull_meV_per_atom": 163, "band_gap_eV": 3.65, "magnetic_order": "none"}, "notes_on_the_results": {"notes": ["With 2% less and more volume (steps of 0.02 in ln V), and the shape and atoms relaxed, the pressure changes by +0.44 and −0.39 GPa, which is a bulk modulus of 20.8 GPa. Each 1% of volume changes a by 0.15%, b by 0.55% and c by 0.44%, and the angles too.", "The r²SCAN+rVV10 gap changes by −22 meV when squeezed and by +24 meV when stretched, so dE/d ln V is 1.17 eV and dE/dP is −56.3 meV per GPa.", "The gap stays direct, so the least direct gap has nearly the same slope."]}, "run_times": {"this_property": ["r²SCAN+rVV10 relaxation in a fixed cell, 11 runs (66 atoms, 75 k-points): from 33 s (1 step) to 3.9 min (10 steps) on 16 vCPUs, summing to 23 min.", "r²SCAN+rVV10 single point with band energies, 3 runs (66 atoms, 18 k-points, bands at 36 k-points): 19 to 29 s each on 16 vCPUs, summing to 71 s.", "Together these used 6.4 vCPU-hours."]}}